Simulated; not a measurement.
{"formula": "Yb3Rh2H12", "space_group": "P-3m1", "property": "band gap", "method": {"name": "HSE06, without phonons or spin–orbit coupling, but for the values that name the coupling", "program": "dft", "known_error": "In our tests on two compounds of divalent ytterbium, HSE06's gap without spin–orbit coupling was 0.3 and 0.85 eV narrower than the measured one."}, "notes": ["In our tests on eight semiconductors of Ru or Ir, HSE06's gaps were 0.3 eV wider than measured on average, and r²SCAN's were the nearer in six.", "HSE06's band edges were sought on its k-mesh, at points where the ground state's bands lie at or near their edges, and where its own levels pointed to a narrower gap. So a place that symmetry doesn't fix is usually taken from those bands, and is only rough.", "The change that spin–orbit coupling makes to the gap is from HSE06 made self-consistent with it.", "HSE06 puts ytterbium's filled 4f levels too high, so a gap that starts from them is too narrow, and far too narrow with the coupling.", "Coordinates of k are in the reciprocal axes of the conventional cell.", "The remaining notes are on the crystal's structure and ground state.", "r²SCAN binds trivalent Yb too weakly, by about 0.6 eV for each Yb atom beyond its usual error, and divalent YbCl₂ by 0.4, in our tests against measurement.", "r²SCAN puts ytterbium's filled 4f states too high, so the real gap may be much wider than r²SCAN's."], "structure": {"cell": {"a": 4.832, "c": 8.121}, "sites": [["Yb", "1a", 0, 0, 0], ["Yb", "2d", "1/3", "2/3", 0.364], ["Rh", "2d", "1/3", "2/3", 0.7472], ["H", "6i", 0.1715, 0.8285, 0.6269], ["H", "6i", 0.4936, 0.5064, 0.8675]], "relaxed_in": "r²SCAN", "starting_structure": "a guess, made by putting other elements into another crystal's structure, and relaxing or resizing it with learned potentials"}, "values": {"band_gap_eV": 1.29, "gap_type": "indirect, but nearly direct", "valence_top_at": "H", "conduction_bottom_at": "M", "least_direct_gap_eV": 1.3, "least_direct_gap_at": "near k = (0, 0.46, 0.17)", "band_gap_with_spin_orbit_eV": 0.77, "least_direct_gap_with_spin_orbit_eV": 0.78}, "ground_state": {"method": "r²SCAN", "program": "dft", "energy_above_hull_meV_per_atom": 0, "band_gap_eV": 0.07, "band_gap_with_spin_orbit_eV": 0.0, "magnetic_order": "none"}, "notes_on_the_results": {"notes": ["The remaining notes are on the crystal's structure and ground state.", "Spin–orbit coupling takes the ground state's density of states at the Fermi level from 0.00 to 2.53 per eV per atom."]}, "run_times": {"this_property": ["HSE06 single point with band energies (17 atoms, 144 k-points, bands at 3 k-points): 94 s on 16 vCPUs (Intel Xeon).", "HSE06+SOC single point with band energies, 2 runs (17 atoms, 144 k-points): 7.5 min (bands at 2 k-points) and 23 min (bands at 14 k-points) on 32 vCPUs (Intel Xeon).", "Together these used 17 vCPU-hours."]}}